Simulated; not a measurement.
{"material": "amorphous Si₇₁Ca₁₉B₁₀ oxynitride with 71% N", "nominal_atomic_percent": {"B": 4.35, "Ca": 8.26, "N": 40.12, "O": 16.39, "Si": 30.88}, "how_its_cells_were_made": "The learned potential PET-MAD-S 1.6 cooled 6 melts of about 100 atoms (starting temperature 3600 to 4400 K) at 99 to 120 K/ps, with its pressure corrected to DFT's, to 45% of their starting temperature, and then to 300 K in a few ps. VASP, in r²SCAN+rVV10 without spin, then relaxed each glass's atoms and volume at 0 K. Springs kept the hot anions from pairing. So fast a quench leaves more disorder than a real glass has, and the composition may really crystallise or unmix.", "cell": "Number 1 of 6. One cell's values scatter about the glass's.", "atoms_in_the_cell": {"B": 4, "Ca": 8, "N": 40, "O": 16, "Si": 31}, "structure": {"method": "A learned potential's quench, last relaxed in r²SCAN+rVV10 by our DFT code.", "cubic_cell_side_angstrom": 10.693, "positions_angstrom": {"B": [[8.79, 7.1, 4.48], [1.56, 8.8, 2.19], [5.74, 6.61, 0.33], [2.29, 3.73, 5.66]], "Ca": [[6.76, 4.6, 4.66], [4.14, 2.44, 3.6], [2.85, 2.26, 8.66], [3.96, 9.99, 1.86], [7.6, 4.01, 0.55], [0.64, 5.06, 3.98], [0.53, 10.51, 7.56], [5.88, 8.34, 5.07]], "N": [[6.69, 6.29, 1.35], [4.81, 5.74, 5.6], [2.13, 9.23, 3.46], [8.56, 4.04, 6.26], [2.77, 4.24, 4.41], [9.02, 5.83, 0.19], [3.54, 8.17, 8.8], [0.22, 2.47, 3.15], [1.37, 7.02, 4.87], [0.85, 6.97, 9.83], [9.35, 10.63, 3.08], [10.24, 5.63, 8.16], [3.51, 8.57, 5.83], [9.0, 0.43, 9.44], [6.59, 7.04, 9.88], [9.49, 1.48, 5.36], [4.9, 5.59, 8.34], [2.58, 6.23, 7.64], [4.16, 0.16, 10.27], [5.86, 8.72, 2.64], [6.03, 0.62, 1.81], [4.33, 6.53, 0.3], [8.23, 2.42, 2.16], [9.75, 7.96, 3.83], [7.46, 6.77, 4.08], [2.5, 1.01, 2.54], [6.8, 9.92, 10.6], [0.98, 3.27, 5.84], [3.78, 0.42, 4.84], [8.17, 8.4, 1.66], [2.48, 8.19, 1.22], [0.94, 8.15, 7.21], [7.56, 10.13, 5.28], [2.94, 10.62, 7.69], [10.64, 1.47, 0.89], [7.53, 1.52, 7.33], [0.3, 8.91, 1.48], [9.48, 6.66, 5.72], [6.45, 2.02, 9.95], [3.66, 6.85, 3.33]], "O": [[8.89, 8.33, 9.88], [2.9, 4.83, 9.79], [1.15, 0.67, 4.99], [2.11, 5.53, 1.57], [7.53, 9.54, 7.97], [7.56, 6.13, 7.46], [1.63, 9.67, 9.82], [2.27, 3.0, 0.93], [5.09, 4.5, 3.16], [5.44, 10.26, 6.81], [3.23, 3.75, 6.83], [9.01, 2.84, 9.54], [0.43, 4.36, 10.51], [6.38, 2.23, 4.16], [10.2, 9.54, 5.69], [0.74, 1.68, 8.96]], "Si": [[4.06, 5.32, 4.11], [3.27, 6.74, 1.65], [9.65, 1.55, 2.32], [9.05, 5.53, 6.91], [7.04, 10.58, 6.79], [2.69, 7.88, 4.39], [3.62, 6.38, 9.32], [8.51, 2.43, 6.31], [2.71, 7.99, 7.24], [7.83, 1.74, 9.06], [3.92, 5.27, 6.92], [6.94, 7.37, 2.6], [1.18, 8.39, 0.04], [0.36, 2.11, 4.86], [9.61, 8.98, 2.49], [6.81, 9.65, 1.59], [10.19, 1.62, 9.95], [1.95, 4.48, 0.34], [6.94, 1.65, 2.81], [10.33, 5.67, 9.92], [3.25, 9.86, 9.22], [8.08, 7.19, 0.19], [6.37, 6.31, 8.45], [1.35, 1.97, 1.84], [8.1, 9.67, 9.49], [3.88, 10.31, 6.29], [5.75, 0.64, 10.6], [9.12, 10.51, 4.84], [0.03, 7.91, 5.45], [0.88, 6.7, 8.08], [2.34, 0.18, 4.0]]}}, "density": {"method": "The volume that VASP's r²SCAN+rVV10 gave after the learned potential's quench.", "known_error": "It was 4% from the measured density (root mean square) in 45 oxide glasses and dense films.", "g_per_cm3": 2.79}, "thermal_conductivity": {"method": "Calculated by the harmonic theory of Allen and Feldman, in r²SCAN+rVV10 without spin, by our plane-wave PAW DFT code. That relaxed the cell's atoms again at its volume, to 0.003 eV/Å, and found its force constants by perturbation theory, at 500 eV and Γ. They were interpolated to 4×4×4 wavevectors, with the long-ranged forces of the Born charges. A mode's diffusivity sums its couplings to the others by the heat flux, and we gave that sum's delta function a Gaussian's standard deviation of 1.6 meV, which is four spacings of the lower half of the modes. The modes have Bose–Einstein statistics, and the structure is frozen at every temperature. Anharmonicity, the long free paths of sound waves, any electrons' heat and a film's interfaces are left out.", "known_error": "It usually reads low, and it failed its check on films. For about 55 bulk oxide glasses at room temperature, it gave a median 0.8 of the measured value, and 0.65 to 1.1 for eight in ten. About a quarter of those were measured as diffusivities, which we multiplied by our own heat capacities. For 19 oxide and nitride films the median was 0.8 too, but that range was 0.5 to 1.6, and it predicted the changes between one laboratory's films no better than assuming none. In–Zn and In–Ga–Zn oxides read 0.45 to 0.75, and no oxide of Hf or Zr could be checked. Other temperatures are nearly unchecked, and the cold values can be much lower still, as Si₃N₄'s was at 100 K.", "at_300_k_w_per_m_k": 0.969, "along_x_y_and_z_at_300_k_w_per_m_k": [1.03, 0.807, 1.07], "by_temperature_w_per_m_k": {"100 K": 0.42, "150 K": 0.63, "200 K": 0.78, "250 K": 0.889, "300 K": 0.969, "400 K": 1.08, "500 K": 1.14, "600 K": 1.18}}, "dielectric_response": {"method": "Perturbation theory in r²SCAN+rVV10 by our DFT code, on a shifted 2×2×2 mesh, with the ions' part from the harmonic modes at Γ. One soft mode can dominate that part in a cell.", "known_error": "These weren't themselves checked against measurements. In 356 oxide cells both constants were a median 2% above those of a method in VASP, whose static constant erred by about 25% against measured oxides. That one was 1.6 to 1.8 times too high for five of nine films with much La or Zr, and only 0.4 to 0.6 of the four highest measured constants, those of Nb₂O₅, SrTa₂O₆, LaLuO₃ and a bismuth borate.", "electronic_dielectric_constant": 3.56, "static_dielectric_constant": 8.52, "mean_born_charges_e": {"B": 1.85, "Ca": 2.41, "N": -2.3, "O": -1.96, "Si": 3.12}}, "run_times": ["r²SCAN+rVV10 relaxation, perturbation theory with a field and Allen–Feldman sums in our DFT code (99 atoms): 392 s on 16 vCPUs (AMD EPYC)."]}